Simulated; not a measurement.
{"formula": "YAg2InO4", "space_group": "P-3m1", "property": "band gap", "method": {"name": "HSE06, without phonons or spin–orbit coupling, but for the values that name the coupling", "program": "dft", "known_error": "In our tests on 80 compounds of Cu or Ag, HSE06 missed the measured gap by 0.35 eV on average, and was usually too narrow."}, "notes": ["HSE06's band edges were sought on its k-mesh, at points where the ground state's bands lie at or near their edges, and where its own levels pointed to a narrower gap. So a place that symmetry doesn't fix is usually taken from those bands, and is only rough.", "Coordinates of k are in the reciprocal axes of the conventional cell."], "structure": {"cell": {"a": 3.399, "c": 12.514}, "sites": [["Ag", "2d", "1/3", "2/3", 0.2523], ["Y", "1a", 0, 0, 0], ["In", "1b", 0, 0, 0.5], ["O", "2d", "1/3", "2/3", 0.0874], ["O", "2d", "1/3", "2/3", 0.4185]], "relaxed_in": "r²SCAN", "starting_structure": "a calculated one from the Open Quantum Materials Database"}, "values": {"band_gap_eV": 2.07, "gap_type": "indirect", "valence_top_at": "near k = (0.42, 0.17, 0.5)", "conduction_bottom_at": "Γ", "least_direct_gap_eV": 2.96, "least_direct_gap_at": "Γ", "band_gap_with_spin_orbit_eV": 2.05}, "ground_state": {"method": "r²SCAN", "program": "dft", "energy_above_hull_meV_per_atom": 20, "band_gap_eV": 1.17, "magnetic_order": "none"}, "notes_on_the_results": {"notes": ["The gap with spin–orbit coupling is HSE06's, less the 0.02 eV that the coupling takes from the gap in r²SCAN on this structure."]}, "run_times": {"this_property": ["HSE06 single point with band energies (8 atoms, 144 k-points, bands at 4 k-points): 22 s on 16 vCPUs (AMD EPYC).", "r²SCAN+SOC single point with band energies (8 atoms, 98 k-points, with a search for the band edges over many further k-points): 8 s on 16 vCPUs (AMD EPYC).", "Together these used 8.0 vCPU-minutes.", "Of these, the runs added for a study of the band edges with spin–orbit coupling (methods run: r²SCAN+SOC) used 2.1 vCPU-minutes.", "A calculation may also rest on runs that weren't added for it."]}}